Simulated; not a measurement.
{"formula": "SrMgAg", "space_group": "Pnma", "property": "relaxed structure and formation energy", "method": {"name": "r²SCAN", "program": "dft", "known_error": "On alloys and other crystals with few anions or none in our tests, it missed measured formation enthalpies by 0.05 eV per atom and volumes by 1.5% on average. Its competing phases and elements may have used any of our builds. Put on one zero, their energies agreed within 0.13 meV per atom in nine of ten, but about one magnetic run in fifty ended in another state."}, "notes": ["A learned potential took the relaxation's first steps, and DFT finished it. No distortion of lower symmetry was looked for, except any that an order of spins or orbitals brings, so the crystal may be unstable against one.", "The hull is built from a list of measured and predicted phases of these elements, in the same method. Most of those were relaxed by a learned potential and then loosely by DFT, which in a few left the potential's cell as it was.", "In our tests the cohesive energies of 22 transition metals missed by 0.4 eV per atom on average, and a compound carries its elements' errors in proportion.", "The states at the Fermi level are averaged over about 0.1 eV.", "The formation energy is relative to fcc Sr (ferromagnetic in r²SCAN, unlike the real metal; the moments lower that metal by about 8 meV per Sr atom), hcp Mg and fcc Ag.", "Our list of phases has no other structure of this formula, so none was compared."], "values": {"formation_energy_eV_per_atom": -0.234, "energy_above_hull_meV_per_atom": 0, "cohesive_energy_eV_per_atom": 2.36, "band_gap_eV": 0.0, "states_at_fermi_level_per_eV_per_atom": 0.57, "unenhanced_sommerfeld_coefficient_mJ_per_K2_per_mol_of_atoms": 1.35, "density_g_per_cm3": 4.37, "volume_Å3_per_atom": 27.84, "magnetic_order": "none", "dimensions_of_bonding": 3, "is_polar": false, "nearest_neighbours_Å": {"Mg–Ag": 2.88, "Sr–Ag": 3.31}, "neighbours": {"Sr": "5 Ag (2 at 3.31, 1 at 3.32 and 2 at 3.41 Å), 6 Mg at 3.55 to 3.81 Å and 4 Sr (2 at 4.03 and 2 at 4.13 Å)", "Mg": "4 Ag (1 at 2.88, 2 at 2.96 and 1 at 3.10 Å), 2 Mg at 3.32 Å and 6 Sr at 3.55 to 3.81 Å [distorted cuboctahedron]", "Ag": "4 Mg (1 at 2.88, 2 at 2.96 and 1 at 3.10 Å) and 5 Sr (2 at 3.31, 1 at 3.32 and 2 at 3.41 Å)"}, "lowest_mixture_of_other_formulas": [{"formula": "SrMg2Ag", "space_group": "Cmcm", "share_of_atoms": 0.667, "formation_energy_eV_per_atom": -0.201, "structure_is_from": "OQMD"}, {"formula": "SrAg", "space_group": "Pnma", "share_of_atoms": 0.333, "formation_energy_eV_per_atom": -0.289, "structure_is_from": "the Materials Project"}], "energy_above_that_mixture_meV_per_atom": -4}, "structure": {"cell": {"a": 7.833, "b": 4.688, "c": 9.098}, "sites": [["Sr", "4c", 0.0355, 0.25, 0.1779], ["Mg", "4c", 0.1341, 0.25, 0.5582], ["Ag", "4c", 0.2739, 0.25, 0.8765]], "relaxed_in": "r²SCAN", "before_relaxation": {"source": "a calculated one from the Open Quantum Materials Database", "space_group": "Pnma", "cell": {"a": 7.851, "b": 4.702, "c": 9.022}, "sites": [["Sr", "4c", 0.0303, 0.25, 0.179], ["Mg", "4c", 0.1393, 0.25, 0.56], ["Ag", "4c", 0.2767, 0.25, 0.8781]]}}, "notes_on_the_results": {"notes": ["The relaxed crystal is itself among the listed phases, one from OQMD.", "No lower state came from starting with parallel spins."]}, "run_times": {"relaxation_and_ground_state": ["The learned potential PET-MAD, first guess at the structure, which DFT may not use (12 atoms): 14 s on 4 vCPUs (AMD EPYC).", "r²SCAN single point, 4 runs (12 atoms): from 15 s (108 k-points, light settings) to 26 s (108 k-points, spin-polarised, light settings) on 4 vCPUs (AMD EPYC), summing to 91 s.", "r²SCAN single point (12 atoms, 280 k-points): 16 s on 16 vCPUs (AMD EPYC).", "r²SCAN relaxation, 2 runs (12 atoms): 14 s (108 k-points, 5 steps) and 22 s (280 k-points, 4 steps) on 16 vCPUs (AMD EPYC).", "r²SCAN single point with band energies (12 atoms, 144 k-points, bands at 137 k-points): 14 s on 16 vCPUs (AMD EPYC).", "Together these used 25 vCPU-minutes."]}}